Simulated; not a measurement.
{"formula": "Y2ScIn9", "space_group": "P4/mmm", "property": "optical response and colour of a metal", "method": {"name": "r²SCAN", "program": "dft", "known_error": "In our tests on 21 metals, its reflectance near 633 nm missed the measured one by 4 percentage points in the median, but by 19 to 28 in copper, TiN and AuAl₂, and in an earlier test by 38 in VN."}, "notes": ["The spectrum is that of independent particles, without local fields or spin–orbit coupling. The free electrons' damping isn't calculated, but taken as 0.1 eV. The transitions between bands are smeared by 0.1 eV, and their lifetimes, which would smooth peaks and dips, are left out.", "A reflectance is a flat surface's at normal incidence, and the colour is that of its mirror reflection in daylight. They and ε are means over polarisations. The film is free-standing and has that mean ε, and the sunlight is AM1.5G. The sphere is far smaller than the wavelength, and a value for a range is a mean over photon energy.", "The lowest plasmon is taken as the first energy at which ε₁ rises through zero with an ε₂ under 2, or under 5 if that zero is sharp. The strongest peak of energy loss can lie far higher. Over 8 eV ε₁ often grazes zero, so the plasmon can be many eV wide, and another zero could have counted. Its energy hasn't been tested against measurement."], "structure": {"cell": {"a": 4.577, "c": 13.725}, "sites": [["Y", "2g", 0, 0, 0.3298], ["Sc", "1a", 0, 0, 0], ["In", "1c", 0.5, 0.5, 0], ["In", "2e", 0, 0.5, 0.5], ["In", "2h", 0.5, 0.5, 0.3314], ["In", "4i", 0, 0.5, 0.1601]], "relaxed_in": "r²SCAN", "starting_structure": "a calculated one from the Alexandria database"}, "values": {"unscreened_plasma_energy_of_free_electrons_eV": 5.86, "polarisation_of_plasmon_and_onset": "none, as they are those of the mean ε", "lowest_plasmon_eV": 12.18, "interband_onset_eV": null, "reflectance_percent": {"450 nm": 66, "550 nm": 71, "633 nm": 72, "650 nm": 72}, "permittivity_at_633_nm": {"ε1": -18, "ε2": 30}, "interband_ε2": {"0.5 eV": 50, "0.75 eV": 21, "1 eV": 38, "1.25 eV": 43, "1.5 eV": 39, "2 eV": 28, "3 eV": 12, "5 eV": 7.2}, "plasmonic_quality_−ε1/ε2_at_633_nm": 0.6, "colour_CIELAB": {"L*": 88, "a*": 0, "b*": 4, "C*": 4}, "sunlight_absorbed_by_an_opaque_piece_percent": 30, "daylight_through_a_10_nm_film_percent": 17, "width_of_hyperbolic_range_eV": 0.0, "absorption_of_a_small_sphere_in_water_um2_per_um3": {"400 to 700 nm": 13, "700 to 1350 nm": 3.5}, "mean_interband_ε2_from_800_to_2500_nm": 36}, "ground_state": {"method": "r²SCAN", "program": "dft", "energy_above_hull_meV_per_atom": 2, "magnetic_order": "none"}, "notes_on_the_results": {"notes": ["The free electrons' plasma energy is 5.86 eV (5.9 across c and 5.8 along c). With the transitions between bands, the lowest plasmon lies at 12.18 eV, where the mean ε₁ rises through zero and ε₂, with the free electrons' part, is 0.13.", "Up to 8 eV, the mean ε₂ of the transitions between bands has a local peak of 43 at 1.2 eV. It is already over 1 at 0.3 eV, the lowest energy that is looked at, so no onset is given. A clear window, in which it stays under 1 just above the plasmon, is looked for only where the plasmon lies under 5 eV.", "The absorption of a small sphere of it in water has no strong, clear peak between 0.5 and 5 eV, but rises to 66 μm² per μm³ by 5 eV. The sphere's plasmon needs ε₁ near −3.5 and a small ε₂."]}, "run_times": {"this_property": ["r²SCAN single point with independent-particle optics (12 atoms, 196 k-points, 98-point k-mesh for the optics, 174 bands, k·p interpolation between the k-points): 1.9 min on 4 vCPUs (AMD EPYC)."]}}